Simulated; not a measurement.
{"material": "amorphous SiO₂/largely crystalline HfO₂ with an oxide layer of Y, at 10.9×10¹⁴ cations/cm²", "family": "thinner and thicker dipole layers between amorphous silica and largely crystalline hafnia", "design": {"dopant": "Y", "codopant": null, "share": 50, "cations": 12}, "added_cations_1e14_per_cm2": {"Y": 10.88}, "method": "Learned potentials made this structure. NEP89 quenched the two films, and PET-MAD relaxed them, and then, with every mass set to 25 u, melted the middle of the stack at 5000 K, held it at 3200 K for 4.5 ps, cooled it to 1400 K in 9 ps and then to 100 K, and relaxed it. r²SCAN at 500 eV (PAW, Γ point, dipole correction) then relaxed it for up to 12 steps, towards 0.12 eV/Å. Atoms tagged 0 stayed where the potentials put them, and those tagged 2 moved as one body. The undoped stacks' and crystalline oxides' values were calculated beforehand in the DFT code, with the same PAW files. A threshold shift is the vacuum step of a blank, which is the same stack with a layer of HfO₂, less this stack's. The blank's layer has as many cations as this one. What HSE06 adds to the blank is taken from a blank with eight. No cell was tested for whether bonds still join the silica to the hafnia.", "check_against_measurements": "At this dose the method failed its check. With La, Al and Y, mean shifts from the blank were 0.37 V off, where predicting no shift gives 0.29, though the three came out in the measured order. From the stack with no layer, which wasn't the check's zero, they were 0.20 V off. The measured values were interpolated or scaled from other doses, and the other elements and quantities are unchecked at this one. Measured with Y alone, in other stacks: −0.14 V for 0.1 nm of its oxide, and −0.22 V for 0.7 nm (Zheng et al., IEEE Transactions on Electron Devices, 2022).", "limits": "There is no silicon channel, gate metal or fixed charge, and the layer was put at the interface by hand. The potentials have no explicit long-range electrostatics. PET-MAD's energies favour large dipoles more than r²SCAN's do, so it probably exaggerates differences between layers. The slab's free faces can set its gap. The melt's height is fixed by an assumed volume for each oxide, which the added thickness mostly repeats.", "note": "This is one small glass. Its step scatters from glass to glass by 0.6 to 1.2 V, depending on the layer, so only the mean of many is a prediction. A state's shares are as the DFT code divides it among the atoms, and another division would give other shares.", "zero_of_the_shifts": "The blank only adds HfO₂ to HfO₂, which should shift nothing, yet its vacuum step lies 0.41 ± 0.05 V from that of the stack with no layer, for an unknown cause. So the zero of these shifts is unsure by about that much, and those from the blank were mostly more negative than the measured ones.", "threshold_shift_of_all_cells_V": {"mean": -0.667, "standard_error": 0.079, "cells": 128, "mean_from_the_stack_with_no_layer": -0.257}, "r2SCAN": {"vacuum_step_hafnia_less_silica_eV": -0.632, "slab_gap_eV": 4.011, "highest_filled_state_shares": {"Si": 0.0, "O": 0.95, "Hf": 0.03, "Y": 0.02}, "lowest_empty_state_shares": {"Si": 0.02, "O": 0.5, "Hf": 0.21, "Y": 0.28}, "threshold_shift_V": -0.872, "largest_force_left_eV_per_angstrom": 0.077, "dopants": {"Y": {"effective_coordination_number": 5.48, "oxygen_bond_angstrom": 2.272, "share_of_its_oxygens_on_Si": 0.49, "share_of_its_oxygens_on_Hf": 0.49}}, "Si_O_Si_bridges": 39, "oxygens_on_one_Si": 18, "O_O_bonds": 0}, "structure_from_the_learned_potentials": {"cell_angstrom": [10.5, 10.5, 31.0], "elements": "Si O Si O O O O O O Si O O Si O O O Si O O O Si O O O Si O O O O O Si O Si Si Si Si Si Si O O O O O Si Si O O O Si O O Si O Si Si O O Si O Si O O O O Si O O O O O Si O O Hf O O O O O O O O Hf Hf O Hf O O Hf O O O O O O O O O Hf Hf Hf Hf Hf Hf Hf O Hf O O O O O Hf Hf Hf Hf O O O Hf O O O Hf O O O Hf O O O O O Hf Hf O O O O Hf O Hf O O Y Y Y O Y O O Y O O O O Y Y Y Y O O O O O O O O Y Y Y O O O", "tags": "001010011000010001111111000001010000111000110110110101100110010001101110211221221112112121212112221212111221111211212211222211222212122112121221111111111111111111111111111111", "positions_angstrom": [[4.132, 8.754, 6.124], [2.688, 8.373, 5.422], [2.234, 8.922, 16.517], [7.721, 10.191, 6.486], [7.981, 8.255, 12.944], [3.812, 10.216, 6.732], [1.936, 1.716, 6.243], [3.959, 3.045, 10.4], [1.796, 10.413, 16.117], [5.612, 3.394, 6.836], [0.353, 2.418, 8.332], [10.269, 0.332, 6.839], [8.254, 7.881, 8.66], [9.215, 2.887, 10.475], [8.756, 3.938, 8.095], [3.432, 5.638, 8.542], [9.342, 2.672, 8.926], [1.678, 2.145, 11.007], [3.758, 8.53, 12.794], [6.021, 1.5, 10.436], [4.421, 8.014, 11.321], [6.294, 4.279, 10.633], [5.614, 0.447, 12.884], [1.398, 6.253, 10.166], [0.407, 1.832, 6.794], [3.043, 1.366, 8.512], [9.001, 9.326, 8.642], [4.945, 4.82, 6.413], [0.233, 7.231, 5.744], [1.95, 6.819, 12.669], [9.237, 6.753, 6.182], [3.397, 7.898, 10.088], [8.638, 3.799, 6.468], [2.546, 6.866, 9.167], [3.883, 5.871, 6.988], [1.753, 7.31, 6.27], [0.858, 6.113, 11.703], [4.711, 5.403, 15.105], [3.687, 0.481, 10.892], [9.83, 2.774, 5.967], [2.514, 5.866, 6.092], [5.71, 3.415, 8.44], [9.202, 0.044, 14.943], [9.491, 1.64, 14.869], [7.04, 8.724, 6.266], [3.262, 5.119, 14.33], [8.6, 2.371, 13.74], [8.46, 1.379, 8.448], [5.57, 3.015, 9.977], [5.525, 9.195, 11.055], [4.424, 7.41, 7.012], [8.33, 7.142, 11.792], [5.634, 8.903, 5.462], [6.069, 5.238, 11.916], [5.248, 0.328, 11.327], [9.16, 6.843, 7.805], [8.917, 5.226, 5.755], [2.936, 1.712, 10.126], [8.028, 7.463, 10.215], [3.354, 1.25, 6.944], [6.888, 8.104, 7.788], [9.926, 6.829, 11.943], [7.098, 3.296, 6.171], [4.581, 2.198, 6.432], [8.854, 0.055, 7.598], [9.232, 2.07, 16.446], [4.002, 5.772, 16.605], [1.863, 7.658, 7.889], [7.539, 5.804, 12.249], [5.133, 6.577, 11.562], [2.243, 8.202, 13.484], [8.114, 7.74, 5.52], [9.195, 1.605, 25.523], [7.0, 1.785, 19.931], [0.094, 5.144, 21.503], [6.386, 1.602, 25.574], [9.196, 5.107, 25.521], [8.13, 8.656, 21.958], [1.456, 3.354, 23.762], [3.951, 8.603, 25.524], [5.358, 8.559, 21.554], [3.34, 4.911, 18.975], [1.499, 8.699, 20.063], [10.49, 10.352, 25.15], [8.638, 3.162, 19.803], [1.848, 1.505, 20.153], [3.946, 1.61, 25.519], [5.646, 6.393, 20.093], [7.823, 1.604, 24.05], [8.064, 1.62, 21.851], [3.987, 6.853, 23.565], [0.497, 10.489, 19.777], [9.201, 8.605, 25.524], [3.062, 10.065, 19.787], [0.679, 5.262, 17.954], [3.943, 5.107, 25.525], [6.385, 5.103, 25.575], [3.98, 3.36, 23.564], [7.26, 5.105, 19.831], [5.24, 6.854, 25.15], [6.899, 8.719, 20.241], [2.574, 5.105, 24.048], [9.712, 3.334, 21.526], [9.52, 6.941, 21.453], [4.085, 6.859, 21.455], [6.706, 3.354, 23.761], [10.492, 6.854, 25.146], [3.272, 1.921, 18.827], [5.507, 6.754, 14.67], [8.188, 10.332, 19.823], [0.193, 1.609, 21.699], [9.232, 3.353, 23.567], [1.67, 5.268, 19.91], [2.321, 1.743, 15.438], [7.822, 5.104, 24.05], [4.112, 10.223, 21.528], [9.235, 10.352, 23.566], [1.136, 5.104, 25.572], [8.046, 5.121, 21.723], [9.505, 10.45, 21.426], [1.135, 1.603, 25.578], [6.392, 8.605, 25.576], [6.709, 10.353, 23.758], [5.235, 3.354, 25.148], [5.982, 8.815, 18.483], [8.658, 8.469, 16.545], [6.711, 6.855, 23.764], [5.243, 10.352, 25.148], [1.459, 10.354, 23.762], [3.985, 10.351, 23.567], [0.127, 8.707, 21.607], [9.235, 6.855, 23.564], [2.891, 1.369, 21.837], [2.578, 8.605, 24.05], [2.572, 1.604, 24.051], [5.602, 0.443, 20.438], [2.784, 5.365, 21.759], [1.462, 6.856, 23.756], [8.223, 7.166, 19.843], [10.486, 3.353, 25.15], [3.422, 2.173, 13.82], [7.827, 8.604, 24.051], [1.142, 8.602, 25.573], [2.78, 8.567, 21.903], [3.131, 3.84, 12.547], [7.956, 10.442, 16.86], [4.502, 7.104, 18.203], [3.734, 8.895, 17.112], [5.988, 8.823, 14.006], [4.204, 1.568, 16.296], [5.423, 3.996, 15.611], [4.612, 0.194, 18.072], [0.91, 4.577, 12.207], [0.996, 9.158, 13.376], [2.003, 3.373, 16.464], [10.4, 6.588, 15.554], [9.687, 6.981, 17.709], [1.758, 5.577, 15.973], [9.862, 3.554, 17.966], [4.248, 3.515, 17.671], [0.845, 3.295, 19.818], [6.296, 10.36, 15.461], [0.535, 1.966, 14.35], [6.023, 3.546, 19.545], [5.294, 4.288, 12.944], [2.99, 7.266, 19.776], [2.419, 7.939, 15.131], [8.318, 5.155, 18.112], [5.591, 1.971, 14.585], [10.299, 2.673, 12.21], [9.704, 8.427, 14.526], [1.267, 8.25, 17.641], [0.372, 6.989, 19.828], [6.606, 1.301, 18.051]]}, "structure_after_r2SCAN": {"cell_angstrom": [10.5, 10.5, 31.0], "elements": "Si O Si O O O O O O Si O O Si O O O Si O O O Si O O O Si O O O O O Si O Si Si Si Si Si Si O O O O O Si Si O O O Si O O Si O Si Si O O Si O Si O O O O Si O O O O O Si O O Hf O O O O O O O O Hf Hf O Hf O O Hf O O O O O O O O O Hf Hf Hf Hf Hf Hf Hf O Hf O O O O O Hf Hf Hf Hf O O O Hf O O O Hf O O O Hf O O O O O Hf Hf O O O O Hf O Hf O O Y Y Y O Y O O Y O O O O Y Y Y Y O O O O O O O O Y Y Y O O O", "tags": "001010011000010001111111000001010000111000110110110101100110010001101110211221221112112121212112221212111221111211212211222211222212122112121221111111111111111111111111111111", "positions_angstrom": [[4.132, 8.754, 6.124], [2.688, 8.373, 5.422], [2.706, 9.114, 16.236], [7.721, 10.191, 6.486], [8.107, 8.354, 12.845], [3.812, 10.216, 6.732], [1.936, 1.716, 6.243], [4.161, 3.024, 10.401], [2.329, 10.605, 15.806], [5.612, 3.394, 6.836], [0.353, 2.418, 8.332], [10.269, 0.332, 6.839], [8.254, 7.881, 8.66], [9.24, 2.877, 10.473], [8.756, 3.938, 8.095], [3.432, 5.638, 8.542], [9.342, 2.672, 8.926], [1.835, 2.241, 10.95], [4.023, 8.521, 12.636], [6.2, 1.46, 10.341], [4.642, 7.97, 11.183], [6.603, 4.248, 10.491], [5.817, 0.447, 12.756], [1.4, 6.281, 10.153], [0.407, 1.832, 6.794], [3.043, 1.366, 8.512], [9.001, 9.326, 8.642], [4.945, 4.82, 6.413], [0.233, 7.231, 5.744], [2.15, 6.844, 12.602], [9.237, 6.753, 6.182], [3.498, 7.842, 10.052], [8.638, 3.799, 6.468], [2.546, 6.866, 9.167], [3.883, 5.871, 6.988], [1.753, 7.31, 6.27], [0.968, 6.179, 11.719], [5.146, 5.572, 14.961], [3.838, 0.476, 10.832], [9.83, 2.774, 5.967], [2.514, 5.866, 6.092], [5.71, 3.415, 8.44], [9.329, 0.104, 14.699], [9.738, 1.67, 14.715], [7.04, 8.724, 6.266], [3.754, 5.265, 14.113], [8.787, 2.496, 13.694], [8.46, 1.379, 8.448], [5.762, 2.987, 9.955], [5.695, 9.181, 10.844], [4.424, 7.41, 7.012], [8.462, 7.194, 11.772], [5.634, 8.903, 5.462], [6.334, 5.2, 11.768], [5.409, 0.29, 11.211], [9.16, 6.843, 7.805], [8.917, 5.226, 5.755], [3.082, 1.729, 10.114], [8.102, 7.442, 10.204], [3.354, 1.25, 6.944], [6.888, 8.104, 7.788], [10.072, 6.956, 11.982], [7.098, 3.296, 6.171], [4.581, 2.198, 6.432], [8.854, 0.055, 7.598], [9.64, 2.06, 16.306], [4.395, 5.869, 16.423], [1.863, 7.658, 7.889], [7.75, 5.812, 12.216], [5.33, 6.499, 11.395], [2.505, 8.282, 13.305], [8.114, 7.74, 5.52], [9.829, 1.906, 25.101], [7.584, 2.067, 19.571], [0.717, 5.388, 21.137], [7.02, 1.903, 25.151], [9.83, 5.408, 25.099], [8.738, 8.986, 21.514], [2.09, 3.654, 23.34], [4.585, 8.904, 25.102], [5.952, 8.823, 21.154], [4.033, 5.076, 18.811], [2.107, 8.966, 19.648], [11.124, 10.652, 24.728], [9.231, 3.439, 19.404], [2.432, 1.754, 19.771], [4.58, 1.91, 25.097], [6.339, 6.749, 19.655], [8.457, 1.905, 23.628], [8.694, 1.899, 21.434], [4.621, 7.154, 23.142], [1.076, 10.756, 19.371], [9.836, 8.906, 25.102], [3.656, 10.355, 19.365], [1.322, 5.548, 17.663], [4.577, 5.408, 25.103], [7.019, 5.404, 25.152], [4.615, 3.661, 23.142], [7.935, 5.38, 19.459], [5.874, 7.155, 24.728], [7.477, 8.949, 19.857], [3.209, 5.406, 23.626], [10.332, 3.582, 21.114], [10.179, 7.208, 21.072], [4.692, 7.132, 21.024], [7.34, 3.655, 23.338], [11.127, 7.155, 24.724], [3.823, 2.208, 18.434], [5.902, 6.943, 14.558], [8.75, 10.626, 19.327], [0.807, 1.859, 21.307], [9.866, 3.654, 23.144], [2.287, 5.477, 19.558], [2.598, 1.971, 15.14], [8.457, 5.405, 23.628], [4.708, 10.502, 21.113], [9.869, 10.653, 23.144], [1.77, 5.405, 25.149], [8.679, 5.422, 21.341], [10.099, 10.721, 20.984], [1.77, 1.904, 25.155], [7.026, 8.906, 25.154], [7.343, 10.654, 23.336], [5.869, 3.655, 24.726], [6.584, 9.192, 18.073], [9.023, 8.591, 16.338], [7.345, 7.156, 23.341], [5.877, 10.653, 24.726], [2.093, 10.655, 23.34], [4.62, 10.652, 23.145], [0.734, 9.004, 21.2], [9.87, 7.156, 23.142], [3.508, 1.656, 21.422], [3.212, 8.906, 23.628], [3.206, 1.905, 23.629], [6.248, 0.736, 20.166], [3.386, 5.682, 21.407], [2.096, 7.157, 23.334], [8.88, 7.436, 19.455], [11.12, 3.654, 24.728], [3.638, 2.351, 13.51], [8.462, 8.905, 23.629], [1.777, 8.903, 25.151], [3.396, 8.828, 21.474], [3.352, 4.037, 12.346], [8.28, 10.557, 16.758], [5.161, 7.363, 17.786], [4.249, 9.056, 16.715], [6.235, 9.053, 13.992], [4.5, 2.016, 15.959], [6.002, 4.247, 15.398], [5.075, 0.478, 17.544], [1.041, 4.654, 12.224], [1.274, 9.244, 13.166], [1.785, 3.554, 15.968], [10.823, 6.787, 15.299], [10.235, 7.211, 17.447], [2.16, 5.735, 15.644], [10.502, 3.757, 17.513], [5.094, 3.733, 17.569], [1.425, 3.537, 19.429], [6.487, 10.618, 15.425], [0.752, 1.852, 14.076], [6.628, 3.867, 19.317], [5.61, 4.169, 12.748], [3.65, 7.556, 19.321], [2.776, 8.064, 14.924], [8.946, 5.385, 17.732], [5.938, 2.254, 14.289], [10.474, 2.735, 12.123], [9.95, 8.534, 14.302], [1.745, 8.579, 17.415], [1.036, 7.227, 19.516], [6.935, 1.726, 17.706]]}, "run_times": ["melt and quench of 2 cells with the learned potential PET-MAD, 64 runs (174 atoms): 2,222 to 5,512 s each on 4 vCPUs (AMD EPYC, Intel Xeon).", "r²SCAN relaxation, 128 runs (174 atoms): 111 to 937 s each on 16 vCPUs (AMD EPYC, Intel Xeon).", "HSE06 single point, 4 runs (174 atoms): 446 to 554 s each on 16 vCPUs (AMD EPYC)."]}